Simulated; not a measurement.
{"formula": "MoNi2B4", "space_group": "Immm", "property": "electric field gradients and quadrupole couplings", "method": {"name": "r²SCAN", "program": "our DFT code", "known_error": "In our tests on 74 crystals, 83 quadrupole couplings of various elements lay typically 10% from the measured ones, and within 25% four times in five, though small ones can be far off."}, "notes": ["The gradients are for atoms at rest. Vzz is the tensor's principal value of largest size. A coupling is the size of eQVzz/h, for the isotope's tabulated quadrupole moment Q (Stone, IAEA, INDC(NDS)-0833, 2021). A site's number counts its element's sites in the structure's order.", "The gradient at Ni is less sure than the known error says. In our repeats of gradients over 0.3 × 10²¹ V/m² that passed our other checks, our DFT code's and VASP's sizes differed by over a quarter at 17 of 48 sites of Ni and 12 of 44 of Ir, against 4% of all others."], "caution": "Some of these results are doubtful; see the notes after them.", "values": {"sites": {"Mo": {"Vzz_1e21_V_per_m2": 4.81, "asymmetry": 0.02, "isotope": "95Mo", "quadrupole_coupling_size_MHz": 2.56, "highest_NQR_line_MHz": 0.767}, "Ni": {"Vzz_1e21_V_per_m2": 5.18, "asymmetry": 0.74, "isotope": "61Ni", "quadrupole_coupling_size_MHz": 20.3, "highest_NQR_line_MHz": 11.0}, "B1": {"Vzz_1e21_V_per_m2": -0.43, "asymmetry": 0.38, "Vzz_axis": "along a", "isotope": "11B", "quadrupole_coupling_size_MHz": 0.419, "highest_NQR_line_MHz": 0.214}, "B2": {"Vzz_1e21_V_per_m2": 0.42, "asymmetry": 0.84, "Vzz_axis": "along b", "isotope": "11B", "quadrupole_coupling_size_MHz": 0.415, "highest_NQR_line_MHz": 0.23}}}, "structure": {"cell": {"a": 3.017, "b": 3.079, "c": 12.545}, "sites": [["Mo", "2a", 0, 0, 0], ["Ni", "4j", 0.5, 0, 0.1874], ["B", "4i", 0, 0, 0.4259], ["B", "4j", 0.5, 0, 0.3526]], "relaxed_in": "r²SCAN", "starting_structure": "a calculated one from the Alexandria database"}, "ground_state": {"method": "r²SCAN", "program": "our DFT code", "energy_above_hull_meV_per_atom": 49, "magnetic_order": "none"}, "notes_on_the_results": {"notes": ["By Löwdin's projections, B1's p orbital along the axis of Vzz holds 0.89 electrons, and the two across it 0.89 each on average; B2's p orbital along the axis of Vzz holds 0.90 electrons, and the two across it 0.91 each on average. These counts move charge from anions to cations, so they compare only between sites with like neighbours, and to about 0.03 electron. In our tests an imbalance of under 0.2 electron followed the gradient poorly.", "At Mo and Ni, a coarser mesh of k-points may change the gradient by up to a quarter, or by 0.04 × 10²¹ V/m² where it is small.", "Where the asymmetry is near 1, Vzz's sign and axis say little."]}, "run_times": {"this_property": ["Our DFT code, r²SCAN single point with electric field gradients, 2 runs (7 atoms): 7 s (3,087 k-points) and 16 s (6,561 k-points) on 16 vCPUs (AMD EPYC).", "Our DFT code, r²SCAN single point (7 atoms, 1,600 k-points): 20 s on 4 vCPUs (AMD EPYC).", "Together these used 7.5 vCPU-minutes."]}}